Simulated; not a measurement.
{"formula": "V3Ga", "space_group": "Pm-3n", "property": "sound speeds, the Debye temperature, and rough estimates of the thermal conductivity", "method": {"name": "Christoffel's equation for sound, starting from the crystal as relaxed in rev-vdW-DF2", "program": "VASP 6.6.1", "run_in": "rev-vdW-DF2", "by_quantity": ["Debye temperature, longitudinal speed of sound, transverse speed of sound: rev-vdW-DF2, from the elastic constants"], "in_general": "The elastic constants, from strained cells in the ground state's own method, give the speeds and the Debye temperature. Cahill's model gives the conductivity of a glass, and Slack's formula a rough one for the crystal, with no scattering calculated and the anharmonicity guessed from Poisson's ratio. In our test on 51 measured crystals, with r²SCAN's elastic constants, Slack's was typically off by a factor of 2.6, either way. The ground state's own program gives the stresses. Our own scripts fit the elastic constants to them, and apply the published formulas."}, "values": {"longitudinal_sound_speed_of_a_polycrystal_in_km/s": 5.36, "shear_sound_speed_of_a_polycrystal_in_km/s": 1.49, "Debye_mean_of_the_sound_speeds_in_km/s": 1.7, "highest_sound_speed_in_any_direction_in_km/s": 5.39, "lowest_sound_speed_in_any_direction_in_km/s": 1.45, "acoustic_impedance_of_a_polycrystal_in_MRayl": 36.9, "Debye_temperature_from_the_elastic_constants_in_K": 213, "least_lattice_thermal_conductivity_at_300_K_by_Cahill's_model_in_W/(m_K)": 0.72, "lattice_thermal_conductivity_at_300_K_by_Slack's_formula_in_W/(m_K)": null}, "structure": {"cell": {"a": 4.751}, "sites": [["V", "6c", 0.25, 0, 0.5], ["Ga", "2a", 0, 0, 0]], "relaxed_in": "rev-vdW-DF2", "starting_structure": "a calculated one from the Materials Project"}, "notes_on_the_results": {"notes": ["Sound, from the elastic constants by VASP's rev-vdW-DF2: in a polycrystal 5.36 km/s lengthwise and 1.49 in shear, from a bulk modulus of 177 GPa, a shear modulus of 15.4 GPa and a density of 6.89 g/cm³. Its acoustic impedance is 36.9 MRayl.", "The three waves' speeds in km/s are 5.39, 1.45 and 1.45 along a. Over all directions they range from 1.45 to 5.39.", "Debye temperature: 213 K, from a mean speed of 1.70 km/s, which is over the single crystal's directions and weights the slowest waves most.", "Cahill's model gives 0.72 W/(m K) at 300 K for the conductivity that its lattice would have as a glass, which is roughly the least that it could have.", "In rev-vdW-DF2 it is a metal, whose electrons carry and scatter heat, so Slack's estimate is left out."]}, "run_times": {"this_calculation": ["The learned potential PET-OMat, finite-difference Hessian to precondition DFT's relaxation, 2 runs (8 atoms): 8 to 9 s each on 4 vCPUs (Intel Xeon).", "VASP, rev-vdW-DF2 relaxation in a fixed cell for the elastic constants, 2 runs (8 atoms, 14×14×14 k-mesh): 28 min (4 steps) and 30 min (5 steps) on 16 vCPUs (AMD EPYC).", "Together these used 16 vCPU-hours."]}}